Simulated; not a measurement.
{"formula": "AuCrGeSe3", "space_group": "Cmcm", "property": "dielectric response", "method": {"name": "r²SCAN finite displacements for the vibrations and the Born charges, by forces and Berry phases, and PBEsol+U (U = 2.8 eV on Cr) perturbation theory for the electronic permittivity, at 0 K, in its magnetic order", "program": "dft", "known_error": "In our tests on magnetic insulators, nearly all with a U, PBEsol's electronic permittivity on its own structures was typically 17% above the measured one (17 crystals, whose mean errors ran from 5 to 40%), and in CrN, where it stood in as it does here, both permittivities were about 35% above those of one measured film."}, "notes": ["The indices and the reflectance, at normal incidence, hold well below the gap and above the vibrations, and the polarisability is by Clausius and Mossotti's relation. A single permittivity is a mean over directions, and the single index and the reflectance follow from the mean electronic permittivity. The principal indices are listed lowest first, and the birefringence is their spread.", "Tensors have x along a and y in the plane of a and b, and a Born tensor is that of the atom at its site's listed position, with a row for each direction of the field. An element's sites are numbered in the structure's order.", "The listed frequencies are harmonic, at Γ and transverse, with each degenerate set given once. Stability away from Γ wasn't calculated.", "The values leave out spin–orbit coupling.", "The remaining notes are on the crystal's structure and ground state.", "r²SCAN can choose the wrong magnetic order, or give one to a crystal that really has none."], "caution": "Some of these results are doubtful; see the notes after them.", "values": {"static_permittivity": 44.4, "electronic_permittivity": 23.9, "ionic_permittivity": 20.5, "refractive_index": 4.89, "principal_refractive_indices": [4.406, 4.625, 5.553], "birefringence": 1.147, "reflectance_below_the_gap": 0.436, "electronic_polarisability_Å3_per_formula_unit": 27.3, "static_permittivity_tensor": [[25.7, 0, 0], [0, 24.8, 0], [0, 0, 82.7]], "electronic_permittivity_tensor": [[19.4, 0, 0], [0, 21.4, 0], [0, 0, 30.8]], "born_charges_e": [{"site": "Au", "mean": 0.77, "tensor": [[-0.03, 0, 0], [0, 0.17, 0], [0, 0, 2.18]]}, {"site": "Cr", "mean": 2.3, "tensor": [[2.89, 0, 0], [0, 2.12, 1.89], [0, 0.8, 1.89]]}, {"site": "Ge", "mean": 3.55, "tensor": [[3.19, 0, 0], [0, 2.72, 0], [0, 0, 4.74]]}, {"site": "Se1", "mean": -2.6, "tensor": [[-2.53, 0, 0], [0, -2.08, 0], [0, 0, -3.19]]}, {"site": "Se2", "mean": -2.01, "tensor": [[-1.76, 0, 0], [0, -1.46, -0.02], [0, -0.02, -2.81]]}], "infrared_active_frequencies_cm-1": [37, 56, 78, 82, 86, 115, 121, 144, 181, 203, 203, 228, 234, 245, 271, 271], "permittivity_that_each_adds": [12.9, 0.05, 0.0, 0.46, 3.3, 0.23, 0.01, 1.02, 0.16, 0.49, 0.41, 0.67, 0.01, 0.57, 0.23, 0.02], "other_optical_frequencies_cm-1": [47, 52, 58, 58, 74, 95, 106, 139, 141, 146, 157, 159, 170, 192, 219, 232, 247], "highest_polar_longitudinal_frequency_cm-1": 275}, "structure": {"cell": {"a": 3.75, "b": 13.601, "c": 10.141}, "sites": [["Au", "4c", 0, 0.3287, 0.25], ["Cr", "4a", 0, 0, 0], ["Ge", "4c", 0, 0.6811, 0.25], ["Se", "4c", 0, 0.0467, 0.25], ["Se", "8f", 0, 0.3736, 0.0152]], "relaxed_in": "r²SCAN", "starting_structure": "a calculated one from the Open Quantum Materials Database"}, "ground_state": {"method": "r²SCAN", "program": "dft", "energy_above_hull_meV_per_atom": 81, "magnetic_order": "antiferromagnetic"}, "notes_on_the_results": {"notes": ["Those differ slightly, which adds to the error of any difference between the runs, and can by itself fail a check.", "Perturbation theory here doesn't take r²SCAN with spin, so the electronic permittivity is PBEsol+U's, on the same structure. HSE06 gave no electronic permittivity. The response to a field didn't converge with the k-points of our usual mesh, and no finer one was run. So PBEsol stood in for HSE06, with a U of 2.8 eV on Cr. In our tests PBEsol+U's value was 8 to 34% above HSE06's in seven magnets, and 81% in one with a narrow gap, so it doesn't compare well with another crystal's in HSE06.", "Of the 20.5 that the ions add to the mean permittivity, 12.9 comes from the vibration at 37 cm⁻¹ (kinetic energy 42% Se, 38% Ge and 16% Cr) and 3.30 from that at 86 cm⁻¹ (42% Se, 41% Ge and 16% Cr). The polar vibrations' mean frequency, weighted by what each adds and taken over inverse squares, is 45 cm⁻¹.", "The lowest optical vibration's kinetic energy is 42% Se, 38% Ge and 16% Cr, and the highest one's 72% Cr and 27% Se.", "With so narrow a gap the electronic permittivity can be far off.", "Whether it has a gap depends on its magnetic state, since it is a metal in at least one other that was tried.", "The structure's symmetry forbids piezoelectricity.", "A comparison in PBEsol, with a U of 2.8 eV on Cr, on the crystal relaxed again, gave no result. In PBEsol+U the gap is only 0.08 eV, under our limit of 0.1 eV, below which the response to a field may not be converged. That relaxation, and any run in PBEsol with phonons or Berry phases, count in this record's times, but not in its values.", "A separate calculation in HSE06, on the structure that is given, and free to go on to a finer k-mesh, gave a mean electronic permittivity of 14.94. HSE06 was usually the nearer to measurement in our tests on magnets, so this record's electronic permittivity and indices may be too high by more than its known error says. But with so narrow a gap HSE06's can be far off too.", "The remaining notes are on the crystal's structure and ground state.", "Without a U, the gap in r²SCAN of a compound with moments on an open d shell can be several times too narrow."]}, "run_times": {"this_property": ["r²SCAN finite-difference Γ-point phonons with their ground state (24 atoms, 84 k-points, spin-polarised): 16 min on 16 vCPUs (AMD EPYC).", "r²SCAN single point with Berry-phase polarisation, 16 runs (24 atoms, 120 k-points, spin-polarised): 51 s to 2.9 min each on 16 vCPUs, summing to 22 min.", "HSE06 single point (24 atoms, 20 k-points, spin-polarised): 86 s on 16 vCPUs (AMD EPYC).", "HSE06 DFPT permittivity and Born charges with their ground state (24 atoms, 20 k-points, spin-polarised): 2.0 h on 32 vCPUs (Intel Xeon).", "PBEsol+U single point, 18 runs (24 atoms, spin-polarised): from 11 s (12 k-points, light settings) to 82 s (20 k-points) on 4 vCPUs, summing to 13 min.", "PBEsol+U single point, 3 runs (24 atoms, spin-polarised): from 23 s (96 k-points) to 41 s (84 k-points) on 16 vCPUs, summing to 99 s.", "PBEsol+U search for the lowest filling of the orbitals, 3 runs (24 atoms, 6 k-points, spin-polarised, light settings): 14 to 48 s each on 4 vCPUs, summing to 89 s.", "PBEsol+U single point with band energies, 8 runs (24 atoms, spin-polarised): from 32 s (180 k-points, bands at 15 k-points) to 72 s (84 k-points, bands at 49 k-points) on 16 vCPUs, summing to 6.8 min.", "PBEsol+U DFPT permittivity and Born charges with their ground state (24 atoms, 84 k-points, spin-polarised): 55 min on 32 vCPUs (Intel Xeon).", "r²SCAN finite-difference Γ-point phonons with their ground state (24 atoms, 320 k-points, spin-polarised): 92 min on 32 vCPUs (Intel Xeon).", "PBEsol+U relaxation (24 atoms, 48 k-points, spin-polarised, 6 steps): 34 s on 16 vCPUs (AMD EPYC).", "Together these used 158 vCPU-hours."]}}